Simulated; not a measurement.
{"formula": "Sr6Ge2NF", "space_group": "Fm-3m", "property": "orbital make-up of the electronic states", "method": {"name": "r²SCAN+rVV10, with Löwdin's projections of the states", "program": "our DFT code", "known_error": "In our tests on 61 crystals, our DFT code and VASP agreed within 0.05 eV on a centre and 1 point on a share nine times in ten, but another choice of orbitals often changes a share by 10 to 60% of itself, and typically moves a centre by 0.1 eV, or by 0.3 for an early metal's d and 0.7 for a metal's p."}, "notes": ["Our DFT code projects the states on free atoms' orbitals, made orthogonal by Löwdin's method, and our own script averages over energy, so counts and shares are approximate.", "A shell's centre is the mean energy of the middle 80% of its filled states, over all its element's atoms, and its marks are the means around their 10% and 90% points. Its count includes its share of the bonds, so a formally empty shell has one too.", "What a shell has below the lowest energy that is counted, as in the 2s bands of N, O and F, is left out, so its count can be short.", "Energies are from the valence-band top, and states are counted down to −12 eV, or −17 for Ge 4s. A shell may have gaps between its marks, so its centre is a mean and needn't be a level. Weight in a distant band can pull a mark far out, and the centre too.", "The shares of the highest filled and the lowest empty state are means over any states that are degenerate with them. Those within 0.3 eV can differ, since a flatter band nearby can outweigh that state.", "The rest of the states lies in shells that aren't named, such as most elements' outer s, or in no orbital, as between the atoms. Most metals' empty p shells aren't projected on, so their neighbours' counts and shares take in part of that weight.", "The empty d shell of Sr is projected on for the shares, and not for the counts.", "The d shell of Sr is wide enough to take in part of the neighbours' states, so its weight in the filled states can be too high."], "caution": "The crystal's structure or ground state is in some doubt; see the notes after the results.", "structure": {"cell": {"a": 10.176}, "sites": [["Sr", "24e", 0.2433, 0, 0], ["Ge", "8c", 0.25, 0.25, 0.25], ["N", "4a", 0, 0, 0], ["F", "4b", 0.5, 0.5, 0.5]], "relaxed_in": "r²SCAN+rVV10", "starting_structure": "a calculated one from the Alexandria database"}, "values": {"filled_shells": {"Ge 4s": {"electrons_per_atom": 1.7, "centre_eV": -7.44, "lower_mark_eV": -7.6, "upper_mark_eV": -7.1}, "Ge 4p": {"electrons_per_atom": 4.3, "centre_eV": -1.27, "lower_mark_eV": -2.1, "upper_mark_eV": -0.8}, "N 2p": {"electrons_per_atom": 4.9, "centre_eV": -2.65, "lower_mark_eV": -2.9, "upper_mark_eV": -2.0}, "F 2p": {"electrons_per_atom": 5.7, "centre_eV": -8.56, "lower_mark_eV": -8.6, "upper_mark_eV": -8.5}}, "shares_within_0.3_eV_of_the_valence_band_top_percent": {"Ge 4p": 71, "Sr 4d": 23, "the rest": 5}, "shares_within_0.3_eV_of_the_conduction_band_bottom_percent": {"Sr 4d": 84, "Ge 4p": 9, "Ge 4s": 1, "the rest": 7}, "shares_of_the_highest_filled_state_percent": {"Ge 4p": 92, "Sr 4d": 2, "the rest": 5}, "shares_of_the_lowest_empty_state_percent": {"Sr 4d": 92, "the rest": 8}}, "ground_state": {"method": "r²SCAN+rVV10", "program": "our DFT code", "energy_above_hull_meV_per_atom": 5, "magnetic_order": "none"}, "notes_on_the_results": {"notes": ["The remaining notes are on the crystal's structure and ground state.", "In r²SCAN+rVV10, a gap as narrow as this crystal's is often half the real one, or less."]}, "run_times": {"this_property": ["Our DFT code, r²SCAN+rVV10 single point with density of states, 2 runs (10 atoms, 5×5×5 k-mesh, 10×10×10 k-mesh for the density of states): 12 to 13 s each on 16 vCPUs (AMD EPYC).", "Of these, the runs added for the analysis of the shells (methods run: r²SCAN+rVV10) used 3.2 vCPU-minutes.", "Of these, the runs added for the analysis of the band edges (methods run: r²SCAN+rVV10) used 3.5 vCPU-minutes.", "A calculation may also rest on runs that weren't added for it."]}}